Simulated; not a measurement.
{"formula": "Ru2TiGe", "space_group": "Fm-3m", "property": "electronic permittivity and Born charges", "method": {"name": "HSE06 perturbation theory, with the ions held, on the structure from r²SCAN", "program": "dft", "known_error": "In our tests of HSE06 on 19 crystals without moments, the electronic permittivity was typically 2% from the measured one, and at worst 35% too low."}, "notes": ["The indices and the reflectance, at normal incidence, hold well below the gap and above the vibrations, and the polarisability is by Clausius and Mossotti's relation.", "The structure's stability wasn't tested in HSE06.", "The remaining notes are on the crystal's structure and ground state.", "In an intermetallic compound, boride, carbide or silicide of a transition metal, the gap in r²SCAN can be too wide as well as too narrow."], "caution": "Some of these results are doubtful; see the notes after them.", "structure": {"cell": {"a": 6.039}, "sites": [["Ru", "8c", 0.25, 0.25, 0.25], ["Ti", "4a", 0, 0, 0], ["Ge", "4b", 0.5, 0.5, 0.5]], "relaxed_in": "r²SCAN", "starting_structure": "a calculated one from the Materials Cloud three-dimensional crystals database, as copied in the data set Massive Atomic Diversity"}, "values": {"electronic_permittivity": 22.5, "refractive_index": 4.74, "principal_refractive_indices": [4.742, 4.742, 4.742], "birefringence": 0.0, "reflectance_below_the_gap": 0.425, "electronic_polarisability_Å3_per_formula_unit": 11.5, "electronic_permittivity_tensor": [[22.5, 0, 0], [0, 22.5, 0], [0, 0, 22.5]], "born_charges_e": [{"site": "Ru", "mean": -5.22}, {"site": "Ti", "mean": 5.89}, {"site": "Ge", "mean": 4.56}]}, "ground_state": {"method": "r²SCAN", "program": "dft", "energy_above_hull_meV_per_atom": 0, "magnetic_order": "none"}, "notes_on_the_results": {"notes": ["Where the gap without exact exchange is narrow or closed, as it is here, HSE06's electronic permittivity can be far off."]}, "run_times": {"this_property": ["HSE06 single point (4 atoms, 5×5×5 k-mesh): 10 s on 16 vCPUs (AMD EPYC).", "HSE06 DFPT permittivity and Born charges with their ground state (4 atoms, 5×5×5 k-mesh, 8×8×8 k-mesh for the field's response in a reduced basis, 3×3×3 k-mesh for the exact exchange in that response): 90 s on 16 vCPUs (AMD EPYC).", "Together these used 27 vCPU-minutes."]}}